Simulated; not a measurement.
{"formula": "Ti3IrPtIn3", "space_group": "P-6", "property": "plasma frequency and Fermi velocity", "method": {"name": "r²SCAN", "program": "The DFT code and BoltzTraP2 26.3.1", "known_error": "In our tests on 28 metals, its plasma frequencies missed the measured ones by 13% in the median and were mostly too high, most of all in the magnets Fe and FeSn, at 1.7 and 2.6 times the measured."}, "notes": ["BoltzTraP2 interpolated the bands from 2943 irreducible k-points. The sums over the Fermi surface are at 300 K, without spin–orbit coupling. The plasma frequency is Drude's, unscreened. All electrons are taken to have one mean free path λ, which isn't calculated. Correlations that make electrons heavier are left out.", "These are the figures of the magnetic order that is given, and can change much with that order."], "caution": "The crystal's structure or ground state is in some doubt; see the notes after the results.", "structure": {"cell": {"a": 7.389, "c": 3.025}, "sites": [["Ti", "3j", 0.0744, 0.3245, 0], ["Ir", "1b", 0, 0, 0.5], ["Pt", "1d", "1/3", "2/3", 0.5], ["In", "3k", 0.4316, 0.3361, 0.5]], "relaxed_in": "r²SCAN", "starting_structure": "a calculated one from the Open Quantum Materials Database"}, "values": {"plasma_frequency_eV": 2.34, "rms_fermi_velocity_1e5_m_per_s": 2.71, "resistivity_times_mean_free_path_1e-16_ohm_m2": 28.4, "lowest_plasma_frequency_eV": 1.51, "highest_plasma_frequency_eV": 3.44, "resistivity_times_mean_free_path_along_best_axis_1e-16_ohm_m2": 14.4, "resistivity_times_mean_free_path_along_worst_axis_1e-16_ohm_m2": 55.2, "spin_polarisation_of_current_percent": 5}, "ground_state": {"method": "r²SCAN", "program": "dft", "energy_above_hull_meV_per_atom": 2, "magnetic_order": "ferrimagnetic", "kind_of_order_is_decided_in_this_method": false}, "notes_on_the_results": {"notes": ["The plasma frequency is 1.51 eV in the ab plane and 3.44 along c, with a root mean square of 2.34.", "The resistivity times λ is 55.2 × 10⁻¹⁶ Ω m² in the ab plane and 14.4 along c, with a harmonic mean of 28.4.", "The mean plasma frequency is 1.61 eV for the spin of the positive moments and 1.69 eV for the spin of the negative moments, which add in squares. In these sums the two spins have 0.25 and 0.26 states per eV and atom, with root-mean-square velocities of 2.67 and 2.76 × 10⁵ m/s. With one relaxation time, the current's spin polarisation is 5%, in favour of the spin of the negative moments.", "The remaining notes are on the crystal's structure and ground state.", "DFT often gives a metal weak moments that the real one lacks, so this one's may not be real.", "In its magnetic order, a distortion strains the crystal by up to 0.3% and shifts atoms by up to 0.03 Å, which is averaged out in the structure that is given."]}, "run_times": {"this_property": ["r²SCAN single point with band energies, 10 runs (8 atoms, 768 k-points, spin-polarised): from 41 s (bands at 520 k-points) to 1.8 min (bands at 981 k-points) on 16 vCPUs (AMD EPYC), summing to 13 min.", "BoltzTraP2, band interpolation and Boltzmann transport, 4 runs (8 atoms): from 8 s (8 bands, 154 irreducible k-points) to 79 s (9 bands, 2,943 irreducible k-points) on 4 vCPUs (AMD EPYC), summing to 1.9 min.", "Together these used 3.5 vCPU-hours."]}}